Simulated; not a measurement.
{"formula": "Y5Zn2", "space_group": "C2/c", "property": "Bader charges", "method": {"name": "r²SCAN, with Bader's analysis of the density", "program": "our DFT code", "known_error": "In our tests on over 100 crystals, our DFT code's and VASP's mean charges of an element differed by 0.01 e in the median, and by about 0.3 e at most, in perchlorates, where our DFT code's match a calculation with all the electrons."}, "notes": ["Sites are numbered by element in the order of the structure's list, and are given only where an element's atoms differ by 0.05 e or more.", "A Bader charge is not an oxidation state: in a salt it's usually smaller, and in an alloy it also counts how the atoms share the space.", "Our own script averages the atoms' charges, and gives any maximum of the density on a bond between two like atoms of a non-metal or metalloid to those atoms.", "Electrons between the atoms, as in an electride, count as an atom's unless the density has a maximum there."], "caution": "The crystal's structure or ground state is in some doubt; see the notes after the results.", "values": {"mean_charges_e": {"Y": 1.05, "Zn": -2.63}, "charges_of_unlike_sites_e": {"Y1": 1.23, "Y2": 1.16, "Y3": 0.86}, "mean_basin_volumes_Å3": {"Y": 23.5, "Zn": 39.2}}, "structure": {"cell": {"a": 16.643, "b": 6.734, "c": 7.012, "beta": 94.4}, "sites": [["Y", "4e", 0, 0.0488, 0.25], ["Y", "8f", 0.0939, 0.3791, 0.9496], ["Y", "8f", 0.223, 0.0557, 0.2893], ["Zn", "8f", 0.1107, 0.2128, 0.5529]], "relaxed_in": "r²SCAN", "starting_structure": "a calculated one from the Alexandria database"}, "ground_state": {"method": "r²SCAN", "program": "our DFT code", "energy_above_hull_meV_per_atom": 57, "magnetic_order": "ferromagnetic", "kind_of_order_is_decided_in_this_method": false}, "notes_on_the_results": {"notes": ["The remaining notes are on the crystal's structure and ground state.", "The magnetic order is undecided, since the lowest states are too close to rank with confidence. DFT often gives a metal weak moments that the real one lacks, so this one's may not be real."]}, "run_times": {"this_property": ["Our DFT code, r²SCAN single point with Bader charges (14 atoms, 240 k-points, spin-polarised): 80 s on 16 vCPUs (AMD EPYC)."]}}